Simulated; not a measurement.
{"formula": "Au4Al", "space_group": "P2_13", "property": "surface energy and work function", "of": {"face": "(1 1 0)", "termination": "Au, with Au at 0.34 Å, Au at 0.64 Å, Au at 0.85 Å and AuAl at 1.15 Å beneath it as cut"}, "method": {"name": "r²SCAN on a slab", "program": "dft", "known_error": "In our r²SCAN tests, work functions were 0.2 eV too low on average and up to 0.7 (37 faces of 16 crystals), and five elements' mean surface energies within 21% of measurement; compounds' are untested."}, "notes": ["The surface stress is rough: in our test on one face of a metal, it went from 0.8 to 1.9 N/m with the mesh and the thickness.", "The cut parts a slightly buckled plane of atoms, and a face that ends in the whole plane can have very different values.", "The cut breaks 32.0 Au–Au (2.86 to 2.98 Å) and 14.5 Au–Al (2.60 to 3.09 Å) bonds per nm², for the two new faces together.", "The slab is bare and stoichiometric. A learned potential (PET-OMat) chose its cut and starting positions, from which r²SCAN relaxed it, with its middle held. A reconstruction may have been missed, and no other thickness was tried.", "The values leave out spin–orbit coupling.", "The remaining notes are on the crystal's structure and ground state.", "The measured crystal that matches it was made under high pressure, and may be only metastable at normal pressure."], "caution": "Some of these results are doubtful; see the notes after them.", "values": {"surface_energy_J_per_m2": 0.97, "work_function_eV": 4.89, "tensile_surface_stress_averaged_over_directions_N_per_m": 0.8, "outer_atoms_move_out_from_slab_middle_A": {"Au": -0.57}}, "structure": {"cell": {"a": 6.977}, "sites": [["Au", "4a", 0.0666, 0.0666, 0.0666], ["Au", "12b", 0.0346, 0.8628, 0.6984], ["Al", "4a", 0.686, 0.686, 0.686]], "relaxed_in": "r²SCAN", "starting_structure": "a measured one from the Crystallography Open Database", "slab": {"atoms": 60, "thickness_A": 14.8, "surface_cell": {"a": 6.98, "b": 9.87, "gamma": 90.0}}}, "ground_state": {"method": "r²SCAN", "program": "dft", "energy_above_hull_meV_per_atom": 0, "magnetic_order": "none"}, "notes_on_the_results": {"notes": ["Relaxing forms new Au–Au bonds of 2.77 Å in place of severed ones.", "It moves Au atoms by up to 1.8 Å, so the values are of a face that has rearranged, and may no longer end as it was cut.", "Another cut of this face, which the learned potential puts about as low or lower, wasn't calculated to the end or failed a check."]}, "run_times": {"this_property": ["The learned potential PET-OMat, first guess at the structure, which DFT may not use (20 atoms): 16 s on 4 vCPUs (AMD EPYC).", "The learned potential PET-OMat, screening and relaxations of candidate slabs, 3 runs (at most 112 atoms): from 83 s (1 face) to 3.5 min (7 faces) on 16 vCPUs (AMD EPYC), summing to 6.4 min.", "r²SCAN relaxation in a fixed cell, 5 runs (cell with vacuum): from 70 s (60 atoms, 16 k-points, 5 steps) to 9.8 min (60 atoms, 24 k-points, 12 steps) on 16 vCPUs (AMD EPYC), summing to 20 min.", "r²SCAN single point, 8 runs: from 75 s (20 atoms, 640 k-points) to 3.1 min (60 atoms, 48 k-points, cell with vacuum) on 16 vCPUs (AMD EPYC), summing to 16 min.", "Together these used 11 vCPU-hours.", "These runs were for 5 cuts of its faces together."]}}